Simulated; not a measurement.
{"formula": "SrCaCuO3", "space_group": "Imm2", "property": "magnetic ground state among collinear orders", "method": {"name": "r²SCAN", "program": "dft", "known_error": "On insulators without a U in our tests, it told rightly whether a magnet has a net moment or is an antiferromagnet in 124 of 135, missed measured ordered moments by 0.4 μB on average, and gave an order to 9 of 22 that really have none. Its competing phases and elements may have used any of our builds. Put on one zero, their energies agreed within 0.13 meV per atom in nine of ten, but about one magnetic run in fifty ended in another state."}, "notes": ["The moments are spins alone, and a site's is that within a sphere whose radius is about 0.4 of its atom's shortest bond.", "A label such as O1 counts that element's sites, in the structure's order."], "caution": "Some of these results are doubtful; see the notes after them.", "values": {"magnetic_order": "antiferromagnetic", "kind_of_order_is_decided_in_this_method": true, "net_moment_μB_per_formula_unit": 0.0, "site_moments_μB": {"Cu": [0.46, -0.46], "O1": [0.06, -0.06], "O2": [0.08, -0.08]}, "list_of_orders": [{"order": "the ground state's order (spins opposed in all of the Cu–Cu pairs at 3.38 Å and all at 3.87 Å)", "energy_meV_per_magnetic_atom": -72}, {"order": "spins opposed in half of the Cu–Cu pairs at 3.38 Å and all at 3.87 Å", "energy_meV_per_magnetic_atom": -72}, {"order": "spins opposed in none of the Cu–Cu pairs at 3.38 Å and all at 3.87 Å", "energy_meV_per_magnetic_atom": -71}, {"order": "no moments", "energy_meV_per_magnetic_atom": 0}]}, "structure": {"cell": {"a": 3.383, "b": 3.858, "c": 12.383}, "sites": [["Sr", "2a", 0, 0, 0], ["Ca", "2a", 0, 0, 0.2963], ["Cu", "2a", 0, 0, 0.6493], ["O", "2a", 0, 0, 0.4892], ["O", "2a", 0, 0, 0.8042], ["O", "2b", 0, 0.5, 0.6551]], "relaxed_in": "r²SCAN", "starting_structure": "a calculated one from the Materials Project"}, "ground_state": {"method": "r²SCAN", "program": "dft", "energy_above_hull_meV_per_atom": 20}, "notes_on_the_results": {"notes": ["By their coarse meshes of k-points, the list's energies can be several meV off.", "Spins are opposed in all of the Cu–Cu pairs at 3.38 Å and in all at 3.86 Å. The spins form alternating (110) layers, 2.5 Å apart. The pairs that O bridges at over 140° are Cu–O–Cu at 3.86 Å (176°), all opposed.", "This is the lowest state found from nine collinear starts. The list's distances and energies, per Cu, are from rougher runs with fewer k-points, on the structure relaxed from parallel spins. With the two compared states relaxed and with the full k-points, this state lies 78 meV per Cu below the state without moments. In the list, the state at 0 is a metal.", "Without a U, the gap in r²SCAN of a compound with moments on an open d shell can be several times too narrow."]}}